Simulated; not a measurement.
{"formula": "TiNiRuIr", "space_group": "Pmmm", "property": "Mössbauer parameters", "of": {"nucleus": "99Ru"}, "method": {"name": "r²SCAN", "program": "dft", "known_error": "In our tests its isomer shifts missed 11 measured ones by 0.06 mm/s on average, of a range of 1.9."}, "notes": ["The parameters are for atoms at rest. Velocities are for the γ ray of 89.4 keV. The coupling is eQVzz, for the excited level's tabulated quadrupole moment Q of +231 mb (Stone, IAEA, INDC(NDS)-0833, 2021).", "The isomer shift is against Ru metal, from the density at the nucleus by a straight line that is fitted to the measured shifts of 11 sites. Four of those are complex ions, which we calculated in salts of our own choice. We haven't compared this nucleus's calculated couplings with measured ones.", "Spin–orbit coupling is left out, which can move the gradients at and beside Ir. In our tests it moved some heavy elements' by next to nothing, and Bi's in Bi₂Se₃ by over half."], "values": {"sites": {"Ru": {"isomer_shift_mm_per_s": -0.02, "quadrupole_coupling_mm_per_s": 0.25, "Vzz_1e21_V_per_m2": 3.17, "asymmetry": 0.68, "Vzz_axis": "along a"}}}, "structure": {"cell": {"a": 3.636, "b": 3.789, "c": 3.847}, "sites": [["Ti", "1a", 0, 0, 0], ["Ni", "1g", 0, 0.5, 0.5], ["Ru", "1f", 0.5, 0.5, 0], ["Ir", "1d", 0.5, 0, 0.5]], "relaxed_in": "r²SCAN", "starting_structure": "a calculated one from the Alexandria database"}, "ground_state": {"method": "r²SCAN", "program": "dft", "energy_above_hull_meV_per_atom": 56, "magnetic_order": "none"}, "notes_on_the_results": {"notes": ["By Löwdin's projections, Ru's d orbitals hold 7.39 electrons, and dxy + dx²−y² − (dxz + dyz)/2 − dz² is −0.13, with z along the axis of Vzz. These counts move charge from anions to cations, so they compare only between sites with like neighbours, and to about 0.03 electron. A positive imbalance makes Vzz more positive, but uneven p orbitals, which aren't counted, often outweigh it."]}, "run_times": {"this_property": ["r²SCAN single point with electric field gradients, 2 runs (4 atoms): 19 s (7,200 k-points) and 42 s (18,480 k-points) on 16 vCPUs (AMD EPYC).", "r²SCAN single point (4 atoms, 3,744 k-points): 35 s on 4 vCPUs (AMD EPYC).", "Together these used 19 vCPU-minutes."]}}